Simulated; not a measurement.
{"formula": "Ti3CrCo2", "space_group": "P4/mmm", "property": "orbital make-up of the electronic states", "method": {"name": "r²SCAN, with Löwdin's projections of the states", "program": "our DFT code", "known_error": "In our tests on 61 crystals, our DFT code and VASP agreed within 0.05 eV on a centre and 1 point on a share nine times in ten, but another choice of orbitals often changes a share by 10 to 60% of itself, and typically moves a centre by 0.1 eV, or by 0.3 for an early metal's d and 0.7 for a metal's p."}, "notes": ["Our DFT code projects the states on free atoms' orbitals, made orthogonal by Löwdin's method, and our own script averages over energy, so counts and shares are approximate.", "A shell's centre is the mean energy of the middle 80% of its filled states, over all its element's atoms, and its marks are the means around their 10% and 90% points. Its count includes its share of the bonds, so a formally empty shell has one too.", "Energies are from the Fermi level, and states are counted down to −12 eV, or −17 for Ti 3d and Cr 3d. A shell may have gaps between its marks, so its centre is a mean and needn't be a level. Weight in a distant band can pull a mark far out, and the centre too.", "Densities of states are of both spins, and are converged to about 5%, except beside narrow peaks and in dips. Those at the Fermi level are averaged over about 0.1 eV, so beside a steep edge they take in its tail.", "The rest of the states lies in shells that aren't named, such as most elements' outer s, or in no orbital, as between the atoms. Most metals' empty p shells aren't projected on, so their neighbours' counts and shares take in part of that weight.", "The remaining notes are on the crystal's structure and ground state.", "r²SCAN puts the magnetic metals Cr, Fe and Co too low in energy beside many of their compounds, so one that has been made can seem unstable, most of all where that element is among its competing phases.", "r²SCAN can give a metal moments that are too large, or that the real one lacks, and can choose the wrong order."], "values": {"filled_shells": {"Ti 3d": {"electrons_per_atom": 2.9, "centre_eV": -1.99, "lower_mark_eV": -3.8, "upper_mark_eV": -0.4}, "Cr 3d": {"electrons_per_atom": 5.2, "centre_eV": -1.72, "lower_mark_eV": -3.1, "upper_mark_eV": -0.6}, "Co 3d": {"electrons_per_atom": 7.8, "centre_eV": -2.43, "lower_mark_eV": -3.8, "upper_mark_eV": -1.3}}, "states_at_the_fermi_level_per_eV_per_atom": 0.61, "mean_states_per_eV_per_atom_in_ranges_from_the_fermi_level": {"−1.5 to 0 eV": 1.08, "−0.3 to 0 eV": 0.65, "0 to 0.3 eV": 0.55, "0 to 1.5 eV": 1.08}, "shares_at_the_fermi_level_percent": {"Ti 3d": 52, "Cr 3d": 15, "Co 3d": 12, "the rest": 20}, "states_at_the_fermi_level_per_eV_per_atom_of_its_element": {"Ti 3d": 0.63, "Cr 3d": 0.55, "Co 3d": 0.22}}, "structure": {"cell": {"a": 2.993, "c": 9.13}, "sites": [["Ti", "1a", 0, 0, 0], ["Ti", "2g", 0, 0, 0.3287], ["Cr", "1d", 0.5, 0.5, 0.5], ["Co", "2h", 0.5, 0.5, 0.1601]], "relaxed_in": "r²SCAN", "starting_structure": "a calculated one from the Alexandria database"}, "ground_state": {"method": "r²SCAN", "program": "our DFT code", "energy_above_hull_meV_per_atom": 27, "magnetic_order": "ferrimagnetic"}, "notes_on_the_results": {"notes": ["Within 1.5 eV of the Fermi level the density of states, per eV and atom and averaged over about 0.1 eV, is highest (2.20) at −1.35 eV. Within 1.5 eV of the Fermi level it is lowest (0.53) at +0.20 eV."]}, "run_times": {"this_property": ["Our DFT code, r²SCAN single point with density of states (6 atoms, 576 k-points, 3,872-point k-mesh for the density of states, spin-polarised): 26 s on 16 vCPUs (AMD EPYC)."]}}